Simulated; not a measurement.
{"formula": "Zr6CO", "space_group": "R32", "property": "surface energy and work function", "of": {"face": "(1 0 -1 1)", "terminations": ["Zr, with C at 0.26 Å, Zr at 0.52 Å, Zr at 0.89 Å and Zr at 1.28 Å beneath it as cut", "Zr, with O at 0.14 Å beneath it as cut"]}, "method": {"name": "r²SCAN on a slab", "program": "dft", "known_error": "In our r²SCAN tests, work functions were 0.2 eV too low on average and up to 0.7 (37 faces of 16 crystals), and five elements' mean surface energies within 21% of measurement; compounds' are untested."}, "notes": ["The surface stress is rough: in our test on one face of a metal, it went from 0.8 to 1.9 N/m with the mesh and the thickness.", "The slab's two sides differ, so its energy and stress are their means, and any pair of numbers is in the order of the terminations.", "The slab is bare and stoichiometric. A learned potential (PET-OMat) chose its cut and starting positions, from which r²SCAN relaxed it, with its middle held. A reconstruction may have been missed, and no other thickness was tried."], "caution": "The crystal's structure or ground state is in some doubt; see the notes after the results.", "structure": {"cell": {"a": 5.693, "c": 31.79}, "sites": [["Zr", "9d", 0.3444, 0, 0], ["Zr", "9e", 0.3447, 0, 0.5], ["Zr", "18f", 0.003, 0.6547, 0.4172], ["C", "6c", 0, 0, 0.2908], ["O", "6c", 0, 0, 0.126]], "relaxed_in": "r²SCAN", "starting_structure": "a calculated one, made by putting other elements into a structure from the Materials Project or the Crystallography Open Database and relaxing it with the learned potential PET-OMat", "slab": {"atoms": 48, "thickness_A": 14.6, "surface_cell": {"a": 5.69, "b": 11.09, "gamma": 104.9}}}, "values": {"mean_surface_energy_J_per_m2": 1.95, "work_function_eV": [3.09, 3.07], "mean_tensile_surface_stress_averaged_over_directions_N_per_m": 1.8, "outer_atoms_move_out_from_slab_middle_A": [{"Zr": -0.15}, {"Zr": -0.22}]}, "ground_state": {"method": "r²SCAN", "program": "dft", "energy_above_hull_meV_per_atom": 51, "magnetic_order": "none"}, "notes_on_the_results": {"notes": ["The cut breaks 41.0 Zr–Zr (3.16 to 3.42 Å), 4.9 Zr–O (2.27 to 2.30 Å) and 3.3 Zr–C (2.27 to 2.30 Å) bonds per nm², for the two new faces together.", "Another cut of this face gives 1.97 J/m², as the mean of its two sides.", "The remaining notes are on the crystal's structure and ground state.", "Another structure of this formula, one from Alexandria in space group P-31c, lies 12 meV per atom below the crystal."]}, "run_times": {"this_property": ["The learned potential PET-OMat, first guess at the structure, which DFT may not use (16 atoms): 7 s on 4 vCPUs (Intel Xeon).", "The learned potential PET-OMat, screening and relaxations of candidate slabs, 4 runs: from 67 s (at most 112 atoms, 1 face) to 6.1 min (at most 112 atoms, 14 faces) on 16 vCPUs (AMD EPYC), summing to 10 min.", "r²SCAN relaxation in a fixed cell (16 atoms, 49 k-points, cell with vacuum, 5 steps): 42 s on 4 vCPUs (Intel Xeon 6975P-C).", "r²SCAN relaxation in a fixed cell, 4 runs (cell with vacuum): from 72 s (32 atoms, 28 k-points, 5 steps) to 13 min (112 atoms, 14 k-points, 8 steps) on 16 vCPUs, summing to 26 min.", "r²SCAN single point, 10 runs: from 17 s (16 atoms, 100 k-points, cell with vacuum) to 4.8 min (96 atoms, 25 k-points, cell with vacuum) on 16 vCPUs (AMD EPYC), summing to 21 min.", "Together these used 15 vCPU-hours.", "These runs were for 5 cuts of its faces together."]}}